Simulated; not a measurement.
{"formula": "NbVSi", "space_group": "Pnma", "property": "electric field gradients and quadrupole couplings", "method": {"name": "r²SCAN", "program": "dft", "known_error": "In our tests on 74 crystals, 83 quadrupole couplings of various elements lay typically 10% from the measured ones, and within 25% four times in five, though small ones can be far off."}, "notes": ["The gradients are for atoms at rest. Vzz is the tensor's principal value of largest size. A coupling is the size of eQVzz/h, for the isotope's tabulated quadrupole moment Q (Stone, IAEA, INDC(NDS)-0833, 2021)."], "caution": "Some of these results are doubtful; see the notes after them.", "values": {"sites": {"Nb": {"Vzz_1e21_V_per_m2": 1.91, "asymmetry": 0.19, "Vzz_axis": "at 46° to its shortest bond (to Si)", "isotope": "93Nb", "quadrupole_coupling_size_MHz": 14.8, "highest_NQR_line_MHz": 2.46}, "V": {"Vzz_1e21_V_per_m2": -2.86, "asymmetry": 0.13, "isotope": "51V", "quadrupole_coupling_size_MHz": 3.6, "highest_NQR_line_MHz": 0.77}, "Si": {"Vzz_1e21_V_per_m2": -1.35, "asymmetry": 0.42}}}, "structure": {"cell": {"a": 6.535, "b": 3.397, "c": 7.916}, "sites": [["Nb", "4c", 0.0465, 0.25, 0.1686], ["V", "4c", 0.1291, 0.25, 0.5604], ["Si", "4c", 0.2526, 0.25, 0.862]], "relaxed_in": "r²SCAN", "starting_structure": "a calculated one from the Open Quantum Materials Database"}, "ground_state": {"method": "r²SCAN", "program": "dft", "energy_above_hull_meV_per_atom": 0, "magnetic_order": "none"}, "notes_on_the_results": {"notes": ["By Löwdin's projections, Nb's d orbitals hold 4.45 electrons, and dxy + dx²−y² − (dxz + dyz)/2 − dz² is +0.01, with z along the axis of Vzz. These counts move charge from anions to cations, so they compare only between sites with like neighbours, and to about 0.03 electron. A positive imbalance makes Vzz more positive, but uneven p orbitals, which aren't counted, often outweigh it.", "At V and Si, a coarser mesh of k-points may change the gradient by up to a quarter, or by 0.04 × 10²¹ V/m² where it is small."]}, "run_times": {"this_property": ["r²SCAN single point with electric field gradients, 2 runs (12 atoms): 9 s (540 k-points) and 14 s (1,092 k-points) on 16 vCPUs (AMD EPYC).", "r²SCAN single point (12 atoms, 540 k-points): 10 s on 16 vCPUs (AMD EPYC).", "Together these used 8.8 vCPU-minutes."]}}